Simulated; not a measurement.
{"formula": "TiCrPd6", "space_group": "P4/mmm", "property": "magnetic ground state among collinear orders", "method": {"name": "r²SCAN", "program": "dft", "known_error": "On metals of V to Ni other than oxides and halides in our tests, it told rightly whether a magnet has a net moment or is an antiferromagnet in 82 of 96, made strong magnets' net moments 14% too large on average, and gave moments to 13 of 22 that have no magnetic order. Its competing phases and elements may have used one too. Put on one zero, their energies agreed within 0.13 meV per atom in nine of ten, but about one magnetic run in fifty ended in another state."}, "notes": ["The moments are spins alone, and a site's is that within a sphere whose radius is about 0.4 of its atom's shortest bond.", "r²SCAN puts the magnetic metals Cr, Fe and Co too low in energy beside many of their compounds, so one that has been made can seem unstable, most of all where that element is among its competing phases.", "Plain r²SCAN's moments in the antiferromagnetic metals that we tested were about right where the measured ones are large, but 1 to 2 μB too high where those are about 2 μB or less. Plain r²SCAN also gives moments, small or large, to many metals that have no magnetic order."], "caution": "Some of these results are doubtful; see the notes after them.", "structure": {"cell": {"a": 3.894, "c": 7.817}, "sites": [["Ti", "1a", 0, 0, 0], ["Cr", "1b", 0, 0, 0.5], ["Pd", "1c", 0.5, 0.5, 0], ["Pd", "1d", 0.5, 0.5, 0.5], ["Pd", "4i", 0, 0.5, 0.2447]], "relaxed_in": "r²SCAN", "starting_structure": "a calculated one from the Alexandria database"}, "values": {"magnetic_order": "antiferromagnetic", "kind_of_order_is_decided_in_this_method": true, "net_moment_μB_per_formula_unit": 0.0, "site_moments_μB": {"Cr": [3.51, -3.51]}, "list_of_orders": [{"order": "the ground state's order (spins opposed in all of the Cr–Cr pairs at 3.90 Å and all at 7.78 Å)", "energy_meV_per_magnetic_atom": -29}, {"order": "spins opposed in all of the Cr–Cr pairs at 3.90 Å and none at 7.78 Å", "energy_meV_per_magnetic_atom": -0.4}, {"order": "parallel spins", "energy_meV_per_magnetic_atom": 0}, {"order": "spins opposed in none of the Cr–Cr pairs at 3.90 Å and all at 7.78 Å", "energy_meV_per_magnetic_atom": 0.3}]}, "ground_state": {"method": "r²SCAN", "program": "dft", "energy_above_hull_meV_per_atom": 2}, "notes_on_the_results": {"notes": ["By their coarse meshes of k-points, the list's energies can be several meV off.", "Spins are opposed in all of the Cr–Cr pairs at 3.89 Å and in none at 5.51 Å. The spins form alternating (111) layers, 2.6 Å apart.", "This is the lowest state found from six collinear starts. The list's distances and energies, per Cr, are from rougher runs with fewer k-points, on the structure relaxed from parallel spins. With the two compared states relaxed and with the full k-points, this state lies 24 meV per Cr below parallel spins. The list leaves out further states, from +40 up."]}}